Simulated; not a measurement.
{"title": "The binding of Si–Cl pairs in Mo", "host": {"structure": "body-centred cubic", "space_group": "Im-3m (229)", "sites_in_the_supercell": 108, "its_shortest_side_Å": 13.4}, "method": "Plane-wave PAW DFT in VASP 6.6.1, at 0 K and with no zero-point energy, in one periodic supercell of the ideal crystal. The learned potential PET-MAD proposed starts, and r²SCAN relaxed them. PBEsol and RPBE are single points on those structures, scaled to each one's own volume, and might themselves prefer others. All three share r²SCAN's corrections for a denser k-mesh and for elastic images. Relaxations were at a fixed lattice, at 420 eV on a 2×2×2 Γ-centred mesh. The pairs' began shaken, and any symmetry that they nearly ended with was then made exact. The guests' values are from final single points at 500 eV, on a 3×3×3 Γ-centred mesh, with Gaussian smearing of 0.2 eV extrapolated to none. The denser mesh is 5×5×5 Γ-centred, with r²SCAN's density held, so VASP warns of its stress and forces, which aren't used. The potential relaxed 24 placings of the pair, and r²SCAN 6 of those: the nearest few, and the potential's lowest. So a lower form, or a bound one further apart, can have been missed. Sites are compared without the correction for images, with a replaced atom going to the bulk. No run with a guest had spin.", "definitions": "A binding energy is the total energy of the two lone guests' cells, less that of the pair's cell and the perfect one, so it's positive where they attract. It's corrected for each cell's elastic energy with its periodic images, by point dipoles in an anisotropic continuum, from r²SCAN's stresses and stiffness in all three methods. Each guest is on the site that r²SCAN found lowest for it alone, of those listed as tried, and may shift in a pair. Only the lowest place of each sort is given, and another, such as a second kind of void, can lie within 0.03 eV. The host lacks only the atoms that the guests replace. No further vacancy, antisite or third guest takes part, and nothing precipitates, though any of those may lie far lower. Spins are collinear, with no spin–orbit coupling. A relaxation volume is that by which the free crystal would swell, and a moment is that in the atom's own sphere. A guest's neighbours are the host's atoms up to 0.35 Å beyond its nearest. A lone guest's offset of under 0.1 Å from its site may only be left from a shaken start.", "lab_check": "Pairs of two substitutional guests narrowly missed one of our marks against measurements. For five first-neighbour pairs of In in Cu and Ag, measured by perturbed angular correlation (tabulated by Baumvol et al., Phys. Rev. B 22, 5115), r²SCAN's mean error is 0.032 eV, or 29% of their mean binding, where the mark was 30%. But its mean error in their differences is 78% of the mean difference, where the mark was 70%. The sign is right in those five, and in five of six others of In in Ag (measured by Sternik and Królas). The sixth, In–Mn, attracts in the lab, while r²SCAN finds next to no binding. No other host, and no non-metal guest, was checked.", "known_errors": "The cell's size is probably the largest error. Going from 108 to 256 atoms moved r²SCAN's binding energy of the closest pair by 0.004 eV (2%) for Al–Al in Cu and 0.005 (10%) for Cu–Cu in Al, but by 0.08 (48%) for Ti–O in Al, whose greatest fell by 0.06 (60%). So one of under about 0.1 eV may be the cell's, even where the methods agree. Relaxing at the coarser settings can leave 0.02 eV, which is 20% of a weak binding of 0.1 eV. In five cases, denser meshes moved r²SCAN's by up to 0.024 eV (at most 14% of a case's largest), and the other two methods', with the shared correction, by up to 0.04 (at most 42%). In two, a higher cutoff with harder datasets moved them by up to 0.008 eV (5%). Those tests moved a lone guest's relaxation volume by up to 1.3 Å³ (20%). A harder search with the same potential, from another seed, found no lower pair in 6 of 6 cases. All these tests were in Al or Cu, but for one of the self-consistent mesh in Mo. Halving the smearing moves a binding energy by 0.005 eV on average (5% of a weak one), and by up to 0.025. No second code has repeated these values.", "host's_volume_per_atom_Å³": {"r²SCAN": 15.7, "PBEsol": 15.36, "RPBE": 16.04}, "lone_guests_in_r²SCAN": {"Si": {"site": "in place of Mo", "neighbours_Å": "8 Mo at 2.74", "off_its_site_Å": 0.0, "Bader_charge": -0.55, "relaxation_volume_Å³": -3.1, "principal_elastic_dipoles_eV": [-5.3, -5.3, -5.3]}, "Cl": {"site": "in place of Mo", "other_sites_tried_eV_above_it": {"between the sites": 3.0}, "neighbours_Å": "4 Mo at 2.52, 1 Mo at 2.83", "off_its_site_Å": 0.4, "Bader_charge": -0.79, "relaxation_volume_Å³": 1.0, "principal_elastic_dipoles_eV": [1.4, 1.8, 1.8]}}, "pairs": [{"distance_Å": 3.01, "binding_energy_eV": {"r²SCAN": -0.064, "PBEsol": -0.01, "RPBE": -0.031}, "of_which_the_corrections_eV": {"for_images": -0.001, "to_the_densest_mesh": -0.078}, "r²SCAN": {"their_sites'_distance_Å": 3.15, "shared_neighbours": 4, "change_in_relaxation_volume_Å³": -0.3, "host's_largest_move_Å": 0.04, "Si": {"neighbours_Å": "4 Mo at 2.66, 4 Mo at 2.84, 1 Mo at 2.95", "off_its_site_Å": 0.18, "Bader_charge": -0.52}, "Cl": {"neighbours_Å": "4 Mo at 2.54", "off_its_site_Å": 0.33, "Bader_charge": -0.79}}}, {"distance_Å": 3.15, "binding_energy_eV": {"r²SCAN": 0.052, "PBEsol": 0.015, "RPBE": 0.015}, "of_which_the_corrections_eV": {"for_images": -0.002, "to_the_densest_mesh": -0.068}, "r²SCAN": {"their_sites'_distance_Å": 2.73, "shared_neighbours": 0, "change_in_relaxation_volume_Å³": 0.8, "host's_largest_move_Å": 0.08, "Si": {"neighbours_Å": "1 Mo at 2.69, 2 Mo at 2.70, 1 Mo at 2.72, 1 Mo at 2.74, 2 Mo at 2.78", "off_its_site_Å": 0.07, "Bader_charge": -0.56}, "Cl": {"neighbours_Å": "1 Mo at 2.43, 2 Mo at 2.50, 1 Mo at 2.54, 1 Mo at 2.77", "off_its_site_Å": 0.47, "Bader_charge": -0.8}}}, {"distance_Å": 3.25, "binding_energy_eV": {"r²SCAN": 0.049, "PBEsol": 0.046, "RPBE": 0.038}, "of_which_the_corrections_eV": {"for_images": -0.002, "to_the_densest_mesh": -0.074}, "r²SCAN": {"their_sites'_distance_Å": 3.15, "shared_neighbours": 2, "change_in_relaxation_volume_Å³": 0.4, "host's_largest_move_Å": 0.08, "Si": {"neighbours_Å": "2 Mo at 2.69, 2 Mo at 2.73, 2 Mo at 2.77, 2 Mo at 2.78", "off_its_site_Å": 0.08, "Bader_charge": -0.56}, "Cl": {"neighbours_Å": "2 Mo at 2.49, 2 Mo at 2.50, 1 Mo at 2.76", "off_its_site_Å": 0.47, "Bader_charge": -0.79}}}, {"distance_Å": 3.58, "binding_energy_eV": {"r²SCAN": -0.069, "PBEsol": -0.062, "RPBE": -0.061}, "of_which_the_corrections_eV": {"for_images": -0.002, "to_the_densest_mesh": -0.063}, "r²SCAN": {"their_sites'_distance_Å": 3.15, "shared_neighbours": 0, "change_in_relaxation_volume_Å³": 0.5, "host's_largest_move_Å": 0.09, "Si": {"neighbours_Å": "4 Mo at 2.74, 4 Mo at 2.77", "off_its_site_Å": 0.01, "Bader_charge": -0.58}, "Cl": {"neighbours_Å": "4 Mo at 2.51, 1 Mo at 2.83", "off_its_site_Å": 0.41, "Bader_charge": -0.79}}}, {"distance_Å": 4.79, "binding_energy_eV": {"r²SCAN": -0.002, "PBEsol": 0.0, "RPBE": -0.016}, "of_which_the_corrections_eV": {"for_images": -0.002, "to_the_densest_mesh": -0.065}, "r²SCAN": {"their_sites'_distance_Å": 4.46, "shared_neighbours": 0, "change_in_relaxation_volume_Å³": -0.1, "host's_largest_move_Å": 0.09, "Si": {"neighbours_Å": "2 Mo at 2.73, 4 Mo at 2.74, 2 Mo at 2.75, 1 Mo at 3.08", "off_its_site_Å": 0.0, "Bader_charge": -0.54}, "Cl": {"neighbours_Å": "2 Mo at 2.50, 2 Mo at 2.52, 1 Mo at 2.82", "off_its_site_Å": 0.42, "Bader_charge": -0.79}}}], "greatest_binding_energy_of_these_eV": {"r²SCAN": 0.052, "PBEsol": 0.046, "RPBE": 0.038}, "the_methods'_agreement": {"r²SCAN's_lowest_form_within_0.15_Å_of_the_closest": "attracts in r²SCAN; is within 0.02 eV of no binding in PBEsol and RPBE", "each_method's_lowest_form": "attracts in r²SCAN, PBEsol and RPBE", "methods_that_prefer_another_form_than_r²SCAN's_by_over_0.02_eV": ["PBEsol", "RPBE"]}, "pairing_constant": {"about": "The number of pairs over the product of the lone guests' numbers, all three counted per host atom, in a dilute solution at equilibrium. It's summed over the listed forms that bind, each by its number of orientations, and has no vibrational or magnetic entropy, so it's good only to an order of magnitude at best. It's less sure where a lone guest rattles on its site, as F does in Cu, whose 24 orientations could as well count as one. The guests may not move fast enough to reach it.", "log10_at_100_°C": {"r²SCAN": 1.6, "PBEsol": 1.4, "RPBE": 1.3}, "log10_at_400_°C": {"r²SCAN": 1.3, "PBEsol": 1.1, "RPBE": 1.1}}, "atoms_near_r²SCAN's_lowest_pair_Å": "Si 0.00 0.00 0.00; Cl -2.09 1.66 -1.66; Mo -3.20 3.19 -3.19; Mo -3.21 3.20 -0.04; Mo -3.21 0.04 -3.20; Mo -3.17 0.03 -0.03; Mo 1.53 -1.56 1.56; Mo 1.53 1.60 1.55; Mo 1.53 -1.55 -1.60; Mo -1.62 -1.55 1.55; Mo 1.52 1.61 -1.61; Mo -4.87 1.60 -1.60; Mo -1.61 1.60 1.60; Mo -1.61 -1.60 -1.60; Mo -0.06 3.20 -3.20; Mo -0.06 3.17 -0.02; Mo -0.06 0.02 -3.17; Mo 3.06 0.03 -0.03; Mo -0.05 -3.10 -0.03; Mo -0.05 0.03 3.10; Mo -1.60 1.60 -4.82; Mo -1.60 4.82 -1.60", "doubts": ["Some of these results are doubtful; see the notes after them."], "notes_on_the_results": {"doubts": ["At 3.01, 3.15, 3.25, 3.58 and 4.79 Å, the correction to the densest mesh is over half the size of r²SCAN's binding energy, and a denser one could change it again. The methods share that correction, so their agreement doesn't test it."]}, "run_times": ["a reference's energy against its size, by r²SCAN in VASP (1 atoms): 62 s on 32 vCPUs (AMD EPYC).", "a reference's energy against its size, by PBEsol in VASP (1 atoms): 46 s on 32 vCPUs (AMD EPYC).", "a reference's energy against its size, by RPBE in VASP (1 atoms): 48 s on 32 vCPUs (AMD EPYC).", "a relaxation by r²SCAN at the quick settings, in VASP, 13 runs (108 to 109 atoms): 2,053 to 18,753 s each on 32 vCPUs (AMD EPYC, Intel Xeon).", "the strained host, for its stiffness, by r²SCAN in VASP, 6 runs (1 atoms): 311 to 1,766 s each on 32 vCPUs (AMD EPYC).", "tests of the perfect cell for a distortion and a moment, by r²SCAN in VASP (108 atoms): 12,443 s on 32 vCPUs (AMD EPYC).", "a single point by r²SCAN at the final settings, and on a denser mesh with its density held, in VASP, 10 runs (108 to 109 atoms): 2,986 to 22,350 s each on 32 vCPUs (AMD EPYC, Intel Xeon).", "a search with the learned potential PET-MAD, 6 runs: 49 to 140 s each on 8 vCPUs (AMD EPYC, Intel Xeon).", "a single point by PBEsol at the final settings, in VASP, 8 runs (108 atoms): 833 to 4,152 s each on 32 vCPUs (AMD EPYC, Intel Xeon).", "a single point by RPBE at the final settings, in VASP, 8 runs (108 atoms): 1,012 to 2,686 s each on 32 vCPUs (AMD EPYC, Intel Xeon)."]}